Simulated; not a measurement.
{"formula": "Sr2ScRh4Sn3", "space_group": "P-4m2", "property": "relaxed structure and formation energy", "method": {"name": "r²SCAN", "program": "dft", "known_error": "On alloys and other crystals with few anions or none in our tests, it missed measured formation enthalpies by 0.05 eV per atom and volumes by 1.5% on average. Its competing phases and elements may have used any of our builds. Put on one zero, their energies agreed within 0.13 meV per atom in nine of ten, but about one magnetic run in fifty ended in another state."}, "notes": ["A learned potential took the relaxation's first steps, and DFT finished it. No distortion of lower symmetry was looked for, except any that an order of spins or orbitals brings, so the crystal may be unstable against one.", "The values with spin–orbit coupling rest on a further run, with no atom moved. All the others leave it out.", "The hull is built from a list of measured and predicted phases of these elements, in the same method. Most of those were relaxed by a learned potential and then loosely by DFT, which in a few left the potential's cell as it was.", "In our tests the cohesive energies of 22 transition metals missed by 0.4 eV per atom on average, and a compound carries its elements' errors in proportion.", "The states at the Fermi level are averaged over about 0.1 eV.", "A label such as Rh1 counts that element's sites, in the structure's order.", "Our list of phases has no other structure of this formula, so none was compared.", "r²SCAN puts grey tin, the reference for Sn, about 0.1 eV per atom too far below white tin, the metal (against the real difference in Mehl et al., arXiv:2010.07168). So a metal's formation energy can be about 0.1 eV too high for each Sn atom, as our fit to measured intermetallics also finds, with a wide scatter. That changes its energy above the hull only where elemental Sn is a competing phase."], "values": {"formation_energy_eV_per_atom": -0.747, "energy_above_hull_meV_per_atom": 47, "cohesive_energy_eV_per_atom": 4.66, "band_gap_eV": 0.0, "states_at_fermi_level_per_eV_per_atom": 0.46, "unenhanced_sommerfeld_coefficient_mJ_per_K2_per_mol_of_atoms": 1.08, "density_g_per_cm3": 7.43, "volume_Å3_per_atom": 22.09, "magnetic_order": "none", "formation_energy_with_spin_orbit_eV_per_atom": -0.744, "band_gap_with_spin_orbit_eV": 0.0, "states_at_fermi_level_with_spin_orbit_per_eV_per_atom": 0.46, "dimensions_of_bonding": 3, "is_polar": false, "nearest_neighbours_Å": {"Rh–Sn": 2.62, "Sc–Rh": 2.69, "Sr–Sn": 3.39}, "neighbours": {"Sr": "6 Sn (4 at 3.39 and 2 at 3.68 Å), 8 Rh (4 at 3.43 and 4 at 3.50 Å) and 2 Sc at 3.68 Å [1 more Sn at 4.12 Å]", "Sc": "4 Rh at 2.69 Å, 4 Sn at 3.13 Å and 4 Sr at 3.68 Å [distorted cuboctahedron]", "Rh1 and Rh2": "4 Sn at 2.62 Å, 4 Rh at 3.13 Å and 4 Sr at 3.50 Å", "Rh3": "2 Sc at 2.69 Å, 3 Sn (2 at 2.69 and 1 at 2.71 Å) and 4 Sr at 3.43 Å", "Sn1": "4 Rh at 2.69 Å, 4 Sc at 3.13 Å and 4 Sr at 3.68 Å [distorted cuboctahedron]", "Sn2": "5 Rh (4 at 2.62 and 1 at 2.71 Å) and 4 Sr at 3.39 Å"}, "lowest_mixture_of_other_formulas": [{"formula": "ScRh2Sn", "space_group": "I4/mmm", "share_of_atoms": 0.4, "formation_energy_eV_per_atom": -0.942, "structure_is_from": "OQMD"}, {"formula": "Sr3Rh4Sn4", "space_group": "I-43m", "share_of_atoms": 0.367, "formation_energy_eV_per_atom": -0.705, "structure_is_by_analogy": true}, {"formula": "Sr3Rh2Sn2", "space_group": "Pbcm", "share_of_atoms": 0.233, "formation_energy_eV_per_atom": -0.683, "structure_is_from": "Alexandria"}], "energy_above_that_mixture_meV_per_atom": 47}, "structure": {"cell": {"a": 4.42, "c": 11.303}, "sites": [["Sr", "2g", 0, 0.5, 0.2602], ["Sc", "1a", 0, 0, 0], ["Rh", "1c", 0.5, 0.5, 0.5], ["Rh", "1d", 0, 0, 0.5], ["Rh", "2g", 0, 0.5, 0.864], ["Sn", "1b", 0.5, 0.5, 0], ["Sn", "2g", 0, 0.5, 0.6245]], "relaxed_in": "r²SCAN", "before_relaxation": {"source": "a calculated one from the Alexandria database", "space_group": "P-4m2", "cell": {"a": 4.459, "c": 11.325}, "sites": [["Sr", "2g", 0, 0.5, 0.2602], ["Sc", "1a", 0, 0, 0], ["Rh", "1c", 0.5, 0.5, 0.5], ["Rh", "1d", 0, 0, 0.5], ["Rh", "2g", 0, 0.5, 0.8642], ["Sn", "1b", 0.5, 0.5, 0], ["Sn", "2g", 0, 0.5, 0.6253]]}}, "notes_on_the_results": {"notes": ["The formation energy is relative to fcc Sr (ferromagnetic in r²SCAN, unlike the real metal; the moments lower that metal by about 8 meV per Sr atom), hcp Sc (ferromagnetic in r²SCAN, unlike the real metal; the moments lower that metal by about 40 meV per Sc atom), fcc Rh and grey Sn.", "No lower state came from starting with parallel spins."]}, "run_times": {"relaxation_and_ground_state": ["The learned potential PET-MAD, first guess at the structure, which DFT may not use (10 atoms): 12 s on 4 vCPUs (AMD EPYC).", "r²SCAN single point, 5 runs (10 atoms): from 10 s (144 k-points, light settings) to 31 s (144 k-points, spin-polarised, light settings) on 4 vCPUs (AMD EPYC), summing to 1.7 min.", "r²SCAN relaxation (10 atoms, 196 k-points, 6 steps): 15 s on 16 vCPUs (AMD EPYC).", "r²SCAN single point with band energies (10 atoms, 196 k-points, bands at 121 k-points): 14 s on 16 vCPUs (AMD EPYC).", "r²SCAN single point with density of states (10 atoms, 147 k-points, 1,176-point k-mesh for the density of states): 14 s on 16 vCPUs (AMD EPYC).", "r²SCAN+SOC single point with density of states (10 atoms, 147 k-points, 1,176-point k-mesh for the density of states): 44 s on 16 vCPUs (AMD EPYC).", "Together these used 31 vCPU-minutes."]}}